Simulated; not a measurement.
{"formula": "Zr4AuC2S", "space_group": "P-6m2", "property": "magnetic ground state among collinear orders", "method": {"name": "r²SCAN", "program": "dft", "known_error": "On metals with no moment on V to Ni or in an f shell in our tests, it told rightly whether a magnet has a net moment or is an antiferromagnet in 4 of 7, gave moments to 7 of 18 that have no magnetic order, and made weak magnets' moments several times too large. Its competing phases and elements may have used any of our builds. Put on one zero, their energies agreed within 0.13 meV per atom in nine of ten, but about one magnetic run in fifty ended in another state."}, "notes": ["The moments are spins alone, and a site's is that within a sphere whose radius is about 0.4 of its atom's shortest bond.", "A label such as Zr2 counts that element's sites, in the structure's order.", "The values with spin–orbit coupling rest on a further run, with no atom moved and the spins started along c. All the others leave it out."], "caution": "Some of these results are doubtful; see the notes after them.", "values": {"magnetic_order": "ferromagnetic", "kind_of_order_is_decided_in_this_method": false, "net_moment_μB_per_formula_unit": 0.83, "magnetisation_T": 0.074, "site_moments_μB": {"Zr2": 0.08, "Au": 0.07}, "spin_polarisation_at_fermi_level_percent": -17, "with_spin_orbit": {"net_spin_moment_μB_per_formula_unit": 0.47}, "without_it_on_the_same_k_points": {"net_spin_moment_μB_per_formula_unit": 0.73}, "list_of_orders": [{"order": "parallel spins", "energy_meV_per_magnetic_atom": 0}, {"order": "no moments", "energy_meV_per_magnetic_atom": 2.7}]}, "structure": {"cell": {"a": 3.388, "c": 13.114}, "sites": [["Zr", "2g", 0, 0, 0.3609], ["Zr", "2h", "1/3", "2/3", 0.1697], ["Au", "1a", 0, 0, 0], ["C", "2i", "2/3", "1/3", 0.2652], ["S", "1d", "1/3", "2/3", 0.5]], "relaxed_in": "r²SCAN", "starting_structure": "a calculated one from the Open Quantum Materials Database"}, "ground_state": {"method": "r²SCAN", "program": "dft", "energy_above_hull_meV_per_atom": 40}, "notes_on_the_results": {"notes": ["By their coarse meshes of k-points, the list's energies can be several meV off.", "The polarisation is averaged over about 0.1 eV, and is negative since it favours the minority spin.", "The magnetic order is undecided, since the lowest states are too close to rank with confidence. One of them has no moments, and the values are for another. DFT often gives a metal weak moments that the real one lacks, so this one's may not be real.", "No state is clearly lower than this one, of those found from six collinear starts. The list's distances and energies, per magnetic atom, are from rougher runs with fewer k-points, on the structure relaxed from parallel spins. With the two compared states relaxed and with the full k-points, the best other state lies 3.2 meV per magnetic atom higher. Most of the moment lies outside the spheres of the atoms that count as magnetic, so these energies aren't couplings between those atoms' spins. One rougher run, whose opposed spins are slight within the atomic spheres, ended 1.8 meV per magnetic atom above parallel spins, and isn't counted among the other states. The atoms that count as magnetic here are half of the Zr and all of the Au.", "Spin–orbit coupling takes the ground state's density of states at the Fermi level from 0.46 to 0.58 per eV per atom."]}}